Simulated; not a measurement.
{"formula": "Cs3B6H12Se4Br", "space_group": "P6_3mc", "property": "surface energy and band edges", "of": {"face": "(1 0 -1 0)", "termination": "2 H, with Se at 0.44 Å, B at 0.53 Å, half a plane of H at 0.92 Å, B2H2 at 1.49 Å and Se at 2.44 Å beneath it as cut"}, "method": {"name": "r²SCAN on a slab, with HSE06 for the band edges that are marked so", "program": "dft", "known_error": "In our tests on ten faces, ionisation energies were on average 0.4 eV off in HSE06 and 0.8 in r²SCAN, and up to 1.1 and 1.7 too low (MgO), and seven faces' affinities 0.3 and 0.4 eV off on average, and up to 0.9 and 1.2; the surface energy is untested."}, "notes": ["The band edges are the crystal's own, and leave out the face's states in the gap.", "The cut isn't flat, but goes round some atoms.", "The cut breaks 16.8 Cs–H (3.16 to 3.40 Å) and 6.3 Cs–Se (3.81 to 3.82 Å) bonds per nm², for the two new faces together.", "The slab is bare and stoichiometric. A learned potential (PET-OMat) chose its cut and starting positions, from which r²SCAN relaxed it, with its middle held. A reconstruction may have been missed.", "The remaining notes are on the crystal's structure and ground state.", "The gap in r²SCAN is typically 20 to 30% too narrow, by our tests."], "caution": "Some of these results are doubtful; see the notes after them.", "values": {"surface_energy_J_per_m2": 0.14, "ionisation_energy_eV": 6.75, "electron_affinity_eV": 1.73, "ionisation_energy_hse06_eV": 7.16, "electron_affinity_hse06_eV": 1.54, "gap_at_face_eV": 4.38, "filled_surface_states_above_valence_top_eV": 0.64, "tensile_surface_stress_averaged_over_directions_N_per_m": 0.2, "outer_atoms_move_out_from_slab_middle_A": {"H": -0.03}}, "structure": {"cell": {"a": 10.721, "c": 8.887}, "sites": [["Cs", "6c", 0.1558, 0.8442, 0], ["B", "6c", 0.2308, 0.7692, 0.3657], ["B", "6c", 0.4363, 0.5637, 0.6689], ["H", "6c", 0.4338, 0.5662, 0.8046], ["H", "6c", 0.4963, 0.5037, 0.6174], ["H", "12d", 0.1076, 0.4044, 0.3236], ["Se", "2b", "1/3", "2/3", 0.2765], ["Se", "6c", 0.2258, 0.7742, 0.5969], ["Br", "2a", 0, 0, 0.254]], "relaxed_in": "r²SCAN", "starting_structure": "a calculated one from the Materials Project", "slab": {"atoms": 156, "thickness_A": 27.9, "surface_cell": {"a": 8.89, "b": 10.72, "gamma": 90.0}}}, "ground_state": {"method": "r²SCAN", "program": "dft", "energy_above_hull_meV_per_atom": 0, "magnetic_order": "none"}, "notes_on_the_results": {"notes": ["The face is weakly bound and r²SCAN lacks long-range dispersion forces, so its surface energy may be too low.", "Another cut of this face gives 0.16 J/m²."]}, "run_times": {"this_property": ["The learned potential PET-OMat, first guess at the structure, which DFT may not use (52 atoms): 9 s on 4 vCPUs (Intel Xeon).", "The learned potential PET-OMat, screening and relaxations of candidate slabs, 5 runs: from 3.1 min (at most 128 atoms, 1 face) to 12 min (at most 200 atoms, 4 faces) on 16 vCPUs (AMD EPYC), summing to 29 min.", "r²SCAN relaxation in a fixed cell, 8 runs (cell with vacuum): from 36 s (104 atoms, 4 k-points, 6 steps) to 88 s (156 atoms, 4 k-points, 6 steps) on 16 vCPUs (AMD EPYC), summing to 7.6 min.", "r²SCAN single point, 20 runs: from 25 s (104 atoms, 2 k-points, cell with vacuum) to 3.8 min (156 atoms, 36 k-points, cell with vacuum) on 16 vCPUs (AMD EPYC), summing to 23 min.", "r²SCAN single point, 3 runs (52 atoms): from 24 s (12 k-points) to 43 s (18 k-points) on 4 vCPUs (AMD EPYC), summing to 1.7 min.", "r²SCAN single point with band energies, 4 runs (156 atoms, 6 k-points, cell with vacuum): from 2.7 min to 3.6 min (both of those: bands at 10 k-points) on 16 vCPUs (AMD EPYC), summing to 12 min.", "r²SCAN single point with band energies (52 atoms, 12 k-points, bands at 1 k-point): 21 s on 4 vCPUs (AMD EPYC).", "HSE06 single point with band energies (52 atoms, 12 k-points, bands at 2 k-points): 78 s on 32 vCPUs (AMD EPYC).", "HSE06 single point, 4 runs (104 atoms, cell with vacuum): from 2.1 min (2 k-points) to 3.5 min (4 k-points) on 16 vCPUs (AMD EPYC), summing to 10 min.", "Together these used 23 vCPU-hours.", "These runs were for 7 cuts of its faces together."]}}